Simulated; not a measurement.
{"formula": "Ti3IrO", "space_group": "I4/mcm", "property": "Bader charges", "method": {"name": "r²SCAN, with Bader's analysis of the density", "program": "our DFT code", "known_error": "In our tests on over 100 crystals, our DFT code's and VASP's mean charges of an element differed by 0.01 e in the median, and by about 0.3 e at most, in perchlorates, where our DFT code's match a calculation with all the electrons."}, "notes": ["Sites are numbered by element in the order of the structure's list, and are given only where an element's atoms differ by 0.05 e or more.", "A Bader charge is not an oxidation state: in a salt it's usually smaller, and in an alloy it also counts how the atoms share the space.", "Our own script averages the atoms' charges, and gives any maximum of the density on a bond between two like atoms of a non-metal or metalloid to those atoms.", "Electrons between the atoms, as in an electride, count as an atom's unless the density has a maximum there.", "The values leave out spin–orbit coupling."], "caution": "The crystal's structure or ground state is in some doubt; see the notes after the results.", "structure": {"cell": {"a": 5.68, "c": 8.329}, "sites": [["Ti", "4a", 0, 0, 0.25], ["Ti", "8h", 0.1969, 0.6969, 0], ["Ir", "4b", 0, 0.5, 0.25], ["O", "4c", 0, 0, 0]], "relaxed_in": "r²SCAN", "starting_structure": "a calculated one from the Open Quantum Materials Database"}, "values": {"mean_charges_e": {"Ti": 1.42, "Ir": -2.74, "O": -1.51}, "charges_of_unlike_sites_e": {"Ti1": 1.45, "Ti2": 1.4}, "mean_basin_volumes_Å3": {"Ti": 9.8, "Ir": 28.2, "O": 9.4}}, "ground_state": {"method": "r²SCAN", "program": "our DFT code", "energy_above_hull_meV_per_atom": 6, "magnetic_order": "antiferromagnetic", "kind_of_order_is_decided_in_this_method": false}, "notes_on_the_results": {"notes": ["The remaining notes are on the crystal's structure and ground state.", "Another structure of this formula, one from OQMD in space group Cmcm, lies 6 meV per atom below the crystal.", "The magnetic order is undecided, since the lowest states are too close to rank with confidence. Only some starts reach its moments, and DFT often gives such a metal moments that the real one lacks, so this one's may not be real."]}, "run_times": {"this_property": ["Our DFT code, r²SCAN single point with Bader charges (20 atoms, 360 k-points, spin-polarised): 2.1 min on 16 vCPUs (AMD EPYC)."]}}